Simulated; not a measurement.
{"formula": "TlIn2Ga3I6", "space_group": "C2/m", "property": "Bader charges", "method": {"name": "r²SCAN+rVV10, with Bader's analysis of the density", "program": "our DFT code", "known_error": "In our tests on over 100 crystals, our DFT code's and VASP's mean charges of an element differed by 0.01 e in the median, and by about 0.3 e at most, in perchlorates, where our DFT code's match a calculation with all the electrons."}, "notes": ["A Bader charge is not an oxidation state: in a salt it's usually smaller, and in an alloy it also counts how the atoms share the space.", "Our own script averages the atoms' charges, and gives any maximum of the density on a bond between two like atoms of a non-metal or metalloid to those atoms.", "The values leave out spin–orbit coupling.", "The remaining notes are on the crystal's structure and ground state.", "Without spin–orbit coupling, the gap in r²SCAN+rVV10 of a halide of Tl or Pb is typically about 10% too narrow."], "values": {"mean_charges_e": {"Tl": 0.57, "In": 0.62, "Ga": 0.55, "I": -0.58}, "mean_basin_volumes_Å3": {"Tl": 33.0, "In": 31.7, "Ga": 24.6, "I": 46.7}}, "structure": {"cell": {"a": 20.743, "b": 4.707, "c": 9.534, "beta": 104.41}, "sites": [["Tl", "2a", 0, 0, 0], ["In", "4i", 0.3331, 0, 0.6674], ["Ga", "2c", 0, 0, 0.5], ["Ga", "4i", 0.3339, 0, 0.1677], ["I", "4i", 0.1629, 0, 0.5924], ["I", "4i", 0.1714, 0, 0.0738], ["I", "4i", 0.4964, 0, 0.2622]], "relaxed_in": "r²SCAN+rVV10", "starting_structure": "a calculated one from the Alexandria database"}, "ground_state": {"method": "r²SCAN+rVV10", "program": "our DFT code", "energy_above_hull_meV_per_atom": 109, "magnetic_order": "none"}, "run_times": {"this_property": ["Our DFT code, r²SCAN+rVV10 single point with Bader charges (12 atoms, 96 k-points): 16 s on 16 vCPUs (Intel Xeon)."]}}